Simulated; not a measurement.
{"formula": "PtGaCrO6", "space_group": "P4_2nm", "property": "plasma frequency and Fermi velocity", "method": {"name": "r²SCAN", "program": "The DFT code and BoltzTraP2 26.3.1", "known_error": "In our tests on 28 metals, its plasma frequencies missed the measured ones by 13% in the median and were mostly too high, most of all in the magnets Fe and FeSn, at 1.7 and 2.6 times the measured."}, "notes": ["BoltzTraP2 interpolated the bands from 1800 irreducible k-points. The sums over the Fermi surface are at 300 K, without spin–orbit coupling. The plasma frequency is Drude's, unscreened. All electrons are taken to have one mean free path λ, which isn't calculated. Correlations that make electrons heavier are left out.", "These are the figures of the magnetic order that is given, and can change much with that order.", "The remaining notes are on the crystal's structure and ground state.", "Without a U, r²SCAN can turn an insulating oxide or halide with moments into a metal.", "r²SCAN can give a metal moments that are too large, or that the real one lacks, and can choose the wrong order."], "caution": "Some of these results are doubtful; see the notes after them.", "values": {"plasma_frequency_eV": 0.57, "rms_fermi_velocity_1e5_m_per_s": 1.53, "resistivity_times_mean_free_path_1e-16_ohm_m2": 259, "lowest_plasma_frequency_eV": 0.26, "highest_plasma_frequency_eV": 0.67, "resistivity_times_mean_free_path_along_best_axis_1e-16_ohm_m2": 193, "resistivity_times_mean_free_path_along_worst_axis_1e-16_ohm_m2": 797, "spin_polarisation_of_current_percent": 100}, "structure": {"cell": {"a": 4.47, "c": 9.033}, "sites": [["Pt", "2a", 0, 0, 0], ["Ga", "2a", 0, 0, 0.3331], ["Cr", "2a", 0, 0, 0.6648], ["O", "4c", 0.1914, 0.1914, 0.8257], ["O", "4c", 0.1909, 0.1909, 0.5034], ["O", "4c", 0.2016, 0.2016, 0.1682]], "relaxed_in": "r²SCAN", "starting_structure": "a calculated one from the Alexandria database"}, "ground_state": {"method": "r²SCAN", "program": "dft", "energy_above_hull_meV_per_atom": 37, "magnetic_order": "ferromagnetic"}, "notes_on_the_results": {"notes": ["The plasma frequency is 0.67 eV in the ab plane and 0.26 along c, with a root mean square of 0.57.", "The resistivity times λ is 193 × 10⁻¹⁶ Ω m² in the ab plane and 797 along c, with a harmonic mean of 259.", "The mean plasma frequency is 0.57 eV for the majority spin and 0.00 eV for the minority spin, which add in squares. In these sums the two spins have 0.05 and 0.00 states per eV and atom. With one relaxation time, the current's spin polarisation is 100%, in favour of the majority spin.", "In this method it has few carriers, whose number rests on a slight overlap of the bands, so these figures are only rough.", "The remaining notes are on the crystal's structure and ground state.", "Spin–orbit coupling takes the ground state's density of states at the Fermi level from 0.08 to 0.10 per eV per atom."]}, "run_times": {"this_property": ["r²SCAN single point with band energies, 12 runs (18 atoms, 512 k-points, spin-polarised): from 34 s (bands at 56 k-points) to 88 s (bands at 600 k-points) on 16 vCPUs (AMD EPYC), summing to 13 min.", "BoltzTraP2, band interpolation and Boltzmann transport, 5 runs (18 atoms, 7 bands): from 3 s (56 irreducible k-points) to 24 s (1,800 irreducible k-points) on 4 vCPUs (AMD EPYC), summing to 39 s.", "Together these used 3.6 vCPU-hours."]}}